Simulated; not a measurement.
{"formula": "Ca2Co", "space_group": "C2/m", "property": "Bader charges", "method": {"name": "r²SCAN+rVV10, with Bader's analysis of the density", "program": "our DFT code", "known_error": "In our tests on over 100 crystals, our DFT code's and VASP's mean charges of an element differed by 0.01 e in the median, and by about 0.3 e at most, in perchlorates, where our DFT code's match a calculation with all the electrons."}, "notes": ["Sites are numbered by element in the order of the structure's list, and are given only where an element's atoms differ by 0.05 e or more.", "A Bader charge is not an oxidation state: in a salt it's usually smaller, and in an alloy it also counts how the atoms share the space.", "Our own script averages the atoms' charges, and gives any maximum of the density on a bond between two like atoms of a non-metal or metalloid to those atoms.", "Electrons between the atoms, as in an electride, count as an atom's unless the density has a maximum there.", "The remaining notes are on the crystal's structure and ground state.", "r²SCAN puts the magnetic metals Cr, Fe and Co too low in energy beside many of their compounds, so one that has been made can seem unstable, most of all where that element is among its competing phases.", "r²SCAN+rVV10 can give a metal moments that are too large, or that the real one lacks, and can choose the wrong order."], "structure": {"cell": {"a": 15.285, "b": 3.987, "c": 6.006, "beta": 101.67}, "sites": [["Ca", "4i", 0.086, 0, 0.2951], ["Ca", "4i", 0.3384, 0, 0.175], ["Co", "4i", 0.2617, 0, 0.5853]], "relaxed_in": "r²SCAN+rVV10", "starting_structure": "a calculated one from the Open Quantum Materials Database"}, "values": {"mean_charges_e": {"Ca": 0.97, "Co": -1.91}, "charges_of_unlike_sites_e": {"Ca1": 0.88, "Ca2": 1.07}, "mean_basin_volumes_Å3": {"Ca": 24.1, "Co": 40.5}, "electrons_outside_the_atoms_per_formula_unit": 0.04}, "ground_state": {"method": "r²SCAN+rVV10", "program": "our DFT code", "energy_above_hull_meV_per_atom": 129, "magnetic_order": "antiferromagnetic"}, "notes_on_the_results": {"notes": ["The density has maxima away from the nuclei, whose 0.04 electrons per formula unit belong to no atom."]}, "run_times": {"this_property": ["Our DFT code, r²SCAN+rVV10 single point with Bader charges (12 atoms, 320 k-points, spin-polarised): 3.1 min on 16 vCPUs (AMD EPYC)."]}}